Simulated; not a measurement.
{"film": "amorphous InGaZnO₄", "defect": "one Cl in place of an O", "series": "Cl atoms in place of O in amorphous InGaZnO₄, from site to site", "method": "Plane-wave PAW DFT in our DFT code, at the one k-point (¼, ¼, ¼) and at the film's own fixed lattice. r²SCAN found the structures, with the middle of a smooth cutoff at 330 eV in the searches and then at 540 eV. HSE06, DD-PBE0 and HISS are single points at those structures, at 510 eV. DD-PBE0 has 1/ε∞ = 0.276 of exact exchange, by the film's calculated ε∞, and HISS is a double range-separated hybrid. An even number of electrons was relaxed without spin, and then tested for a lower magnetic state in r²SCAN, but not in the hybrids. \"HSE06, relaxed\" is no single point, but has each structure converged again in HSE06. At each charge DFT relaxed starting structures about the site. Where a first round of those gave a form of the wanted sort, with an even number of electrons, a learned potential proposed more. The lowest form of that sort was taken, which needn't be the lowest in the cell. Where hops were searched, it then settled, step by step, into any lower minimum that it reaches with its charge kept, either over less than 0.2 eV or, if that minimum is no hop away, by a way no higher than its lowest hop. The film wasn't annealed about it. At +1 it's the ion Cl⁻ at the chosen O's site, or within 2.5 Å of it. At −1, r²SCAN searched for a form that traps two further electrons on metals, of which one lies within 4.2 Å of that site or of the ion. Where there is none, or the level (+1/−1) lies over the conduction edge, it's a shallow donor as far as this search shows, and any such trap is at most metastable. Its starts had the ion at or beside its site, so that form and level are for an ion that has had no time to diffuse away. Parting into a neutral vacancy and a distant ion is often lower, and is estimated apart, where both were calculated. That adds the vacancy's formation energy to that of the added ion that is its cell's lowest in r²SCAN, with no interaction or barrier. Charge 0 wasn't searched, since all three traps of one electron that we tested gave it to the band in a larger cell. A formation energy has the Fermi level at the same method's conduction edge, counts Cl from ½Cl₂ and O from ½O₂ at rest, and has Kumagai and Oba's correction for a charge's images. A level (q/q′) is the Fermi level at which those charges' lowest forms tie. Unless they say otherwise, levels are counted from the same method's conduction edge in the perfect cell, with its atoms at rest, so a positive one is in the band. The valence edge is that cell's highest filled level, and a level under it means that the holes would rather be in the band. Two charges' forms may lie at different places, and what is calculated from both then includes the energy of that move. The edges are from a 2×2×2 mesh through Γ. Electrons that spread over more than a quarter of the atoms are the band's, and give no value. Atoms' charges and spins, lengths and harmonic wavenumbers are r²SCAN's, the last with all but the defect's own atoms held. A free energy adds the ideal gases, those atoms' modes and an O₂'s spin states, less the chosen O's three modes for each O of the film that those atoms include or replace, and no other change in the film's vibrations or edges. To see whether the glass itself had relaxed, each of r²SCAN's forms was undone and relaxed, which can miss a gain. A form one hop away wasn't, and may include one. It's the end of a hop that was recorded, and others may end lower. In, Ga and Zn count as bonded to O, F or N within 2.65, 2.35 and 2.5 Å, and to Cl within 0.35 more. Two anions are bonded within 2.1 Å, or 2.3 with Cl. A metal's count of O leaves out an added O₂. Its bond to O is broken or made if it passes that length by 0.15 Å on both sides. Coordinates are in Å from the middle of the defect's anions, or from the O that has most of a lone hole, as are a form's distances to the chosen site and to other forms. The film's change leaves out any atom that is added or taken out, with its bonds.", "film's_making": "The film is modelled by 8 cubic, periodic and stoichiometric cells of 168 atoms, with no surface and no hydrogen of their own. A learned potential cooled each from a melt, at 10 K/ps from 1,900 to 700 K, at no pressure. r²SCAN relaxed the cells to zero pressure, though a cube keeps a shear stress of about 1 GPa, and aged them: it put a vacancy (neutral, and +2) or a proton at each O, or a hydride beside each metal atom, relaxed, undid that and relaxed again, and kept any form that was over 0.04 eV lower with no O–O or metal–metal bond. A wider search can still find lower ones. A sputtered or ALD film isn't made so, and its structure may differ.", "known_errors": "At 30 sites of ten such defects in three compositions, r²SCAN's search was repeated with up to twice the starts and other random shakes. Of their 55 forms, 51 kept their energy within 0.05 eV. The other four differed by 0.3 to 0.5 eV (20 to 35% of r²SCAN's mean gap), two each way, so a search can miss a lower form. The two that fell were among the five traps beside F or Cl, so the level (+1/−1) may well be too high, there by 0.15 eV. In cells four times as large, relaxed again in r²SCAN at the lower cutoff and with no new search, 55 formation energies moved by 0.13 eV, and 39 levels by 0.12 (root mean squares; both about 9% of that gap). Those of charged added O, of two holes and of two trapped electrons moved by up to 0.5. At the same structures, 16 r²SCAN levels differed in VASP by 0.04 eV, and 47 formation energies by 0.08 (root mean squares; 3 and 6% of that gap). At 15 sites this defect's formation energy at +1 was higher there, by 0.13 eV (9%) on average, for a reason that we haven't traced. From each method's conduction edge, 27 two-electron levels of added O, and of N, F or Cl in an O's place, lay on average 0.60 eV higher in r²SCAN than in the RPA with G₀W₀'s edge, and 0.42 higher in HSE06 (20 and 14% of G₀W₀'s gap). DD-PBE0's and HISS's differed from the RPA's by 2 and 4% of it (root mean squares).", "lab_check": "No energy or level of this defect in an amorphous film was compared with a measurement, so those and their trends with composition are unchecked. In crystals, the enthalpies of making ZnCl₂, GaCl₃ and InCl₃ from their metals' oxides and Cl₂, with O₂ given off, were compared with measured ones, at 298 K and with r²SCAN's harmonic modes. HSE06's were 0.06 eV off for each Cl (a root mean square; 25% of these small enthalpies), within our bar of 0.2 eV, r²SCAN's 28%, DD-PBE0's 24% and HISS's 9%. HSE06's changes between metals were off by 12% of the measured changes, within our bar of 50%. None has dispersion, which would lower these open crystals, so errors may cancel there. HSE06's gap of amorphous InGaZnO₄ is 21% under measured ones, and DD-PBE0's and HISS's are 8 to 9% over.", "cell": {"atoms": "In24 Ga24 Zn24 O96", "side_Å": 12.92, "film's_density_g/cm³": 5.84}, "site": "cell 8, site 114 (Ga2Zn), an O that was chosen at random, apart from its cell's others", "that_O_in_the_perfect_film": {"its_metals_(and_how_many_O_each_has)": "Ga at 1.83 Å (4 O), Ga at 1.85 Å (4 O), Zn at 1.96 Å (4 O)", "Bader_charge_e": -1.29, "electron's_potential_energy_over_the_mean_at_O_eV": -0.32, "atoms_within_3.5_Å_of_it_xyz": "O 0.00 0.00 0.00; Ga 1.71 0.60 0.23; Ga -1.37 0.87 0.89; Zn -0.77 0.32 -1.78; O -2.12 1.69 -0.66; O 1.72 2.36 -0.39; O 2.86 -0.64 -0.51; O -0.82 1.85 2.26; O -2.20 -0.93 -1.96; O -2.84 -0.06 1.35; O 2.23 1.16 1.92; O 0.64 -3.07 0.59; O -0.33 1.80 -2.87"}, "cell's_gap_eV": {"r²SCAN": 1.45, "HSE06": 2.57, "DD-PBE0": 3.51, "HISS": 3.45, "HSE06, relaxed": 2.63}, "calculated_static_permittivity_in_the_correction": 13.1, "charges": [{"charge": "+1", "starting_structures": "23", "it_is": "a chloride ion", "its_anions": [{"atom": "Cl", "its_metals_(and_how_many_O_each_has)": "Ga at 2.24 Å (3 O), Zn at 2.35 Å (3 O)", "Bader_charge_e": -0.6}], "from_the_chosen_site_Å": 0.47, "film's_change": {"furthest_move": "Ga by 1.01 Å", "move_over_0.5_Å": "1 Ga", "bonds_broken": "1 Ga–O", "bonds_made": "1 Ga–O"}, "atoms_within_3.5_Å_xyz": "Cl 0.00 0.00 0.00; Ga 2.02 0.96 -0.03; Zn -0.90 0.80 -2.02; Ga -1.98 1.86 0.83; O 0.82 -2.79 0.30; O -2.10 -0.63 -2.23; O -2.91 0.36 1.12; O -2.13 2.09 -1.02; O 3.04 -0.33 -0.81; O -0.72 2.38 1.96; O 2.42 1.53 1.66; O 1.86 2.67 -0.67; O 1.20 -1.06 3.01", "its_own_atoms'_wavenumbers_cm⁻¹": [296, 222, 150], "formation_energy_eV": {"r²SCAN": 1.61, "HSE06": 1.98, "DD-PBE0": 2.37, "HISS": 2.42, "HSE06, relaxed": 2.01}, "of_which_the_images'_correction_in_r²SCAN_eV": 0.1, "to_add_for_a_free_energy_eV": {"against": "1 bar of Cl₂ and 0.2 bar of O₂", "100 °C": -0.05, "250 °C": -0.08}}, {"charge": "−1", "starting_structures": "43, of which 21 shared their charge with a band, or had no bond to hold it", "it_is": "a chloride ion, with two electrons trapped near it", "its_anions": [{"atom": "Cl", "its_metals_(and_how_many_O_each_has)": "Zn at 2.46 Å (3 O), Ga at 2.51 Å (4 O), Zn at 2.58 Å (4 O)", "Bader_charge_e": -0.68}], "trapped_electrons": {"of_the_highest_filled_level": "Ga with 3 O has 24% (and gains 0.73 e), Zn with 3 O has 22% (and gains 0.42 e)", "closest_of_those_metals": "Ga–Zn at 2.44 Å, against 3.21 in the perfect film"}, "from_the_chosen_site_Å": 2.07, "film's_change": {"furthest_move": "Ga by 1.24 Å", "move_over_0.5_Å": "2 Ga, 2 Zn and 2 O", "bonds_broken": "1 Ga–O and 2 Zn–O", "bonds_made": "1 In–O, 1 Ga–O and 1 Zn–O"}, "atoms_within_3.5_Å_xyz": "Cl 0.00 0.00 0.00; Zn -1.95 0.12 1.49; Ga 1.40 -1.92 0.82; Zn 1.42 1.77 1.23; O 1.99 -0.47 1.90; O -2.62 1.12 -0.08; O 1.59 -2.20 -1.06; Ga -1.48 2.48 -0.40; O -0.07 2.96 0.57; Ga 2.27 1.51 -1.72; Zn 0.19 1.31 -2.98; O 0.04 -2.73 1.79; O -0.97 0.73 3.05; O -2.41 -1.81 -1.47", "its_own_atoms'_wavenumbers_cm⁻¹": [254, 180, 155], "trapped_electrons'_Kohn–Sham_level_from_the_conduction_edge_eV": {"r²SCAN": -0.38, "HSE06": -0.97, "DD-PBE0": -1.83, "HISS": -1.51, "HSE06, relaxed": -1.03}, "formation_energy_eV": {"r²SCAN": 3.41, "HSE06": 3.5, "DD-PBE0": 3.15, "HISS": 3.56, "HSE06, relaxed": 3.45}, "of_which_the_images'_correction_in_r²SCAN_eV": 0.11, "to_add_for_a_free_energy_eV": {"against": "1 bar of Cl₂ and 0.2 bar of O₂"}}], "between_the_charges'_forms_in_r²SCAN_Å": {"+1 and −1": 1.6}, "levels_from_the_conduction_edge_eV": {"(+1/−1)": {"r²SCAN": 0.9, "HSE06": 0.76, "DD-PBE0": 0.39, "HISS": 0.57, "HSE06, relaxed": 0.72}}, "stablest_of_these_charges_at_the_conduction_edge,_before_any_hop": {"r²SCAN": "+1", "HSE06": "+1", "DD-PBE0": "+1", "HISS": "+1", "HSE06, relaxed": "+1"}, "those_methods_agree_on_it": true, "formation_energy_of_this_site's_bare_vacancy,_before_any_settling_elsewhere,_by_charge_eV": {"+2": {"r²SCAN": 3.78, "HSE06": 3.96, "DD-PBE0": 4.79, "HISS": 4.95, "HSE06, relaxed": 3.98}, "0": {"r²SCAN": 4.03, "HSE06": 3.9, "DD-PBE0": 3.97, "HISS": 4.35, "HSE06, relaxed": 3.9}}, "energy_of_filling_it_from_½Cl₂,_with_electrons_at_the_conduction_edge_eV": {"from charge 0 to +1": {"r²SCAN": -2.42, "HSE06": -1.92, "DD-PBE0": -1.6, "HISS": -1.93, "HSE06, relaxed": -1.89}, "from charge +2 to +1": {"r²SCAN": -2.16, "HSE06": -1.98, "DD-PBE0": -2.42, "HISS": -2.53, "HSE06, relaxed": -1.97}}, "if_it_parts_into_that_vacancy_and_a_distant_ion": {"added_ions_compared_in_this_cell": 2, "formation_energy_of_the_lowest_at_−1_eV": {"r²SCAN": -1.02, "HSE06": -0.92, "DD-PBE0": -1.39, "HISS": -1.59, "HSE06, relaxed": -0.95}, "its_sum_with_the_neutral_vacancy's_eV": {"r²SCAN": 3.01, "HSE06": 2.98, "DD-PBE0": 2.58, "HISS": 2.77, "HSE06, relaxed": 2.95}, "that_sum_over_the_searched_form_at_−1_eV": {"r²SCAN": -0.4, "HSE06": -0.52, "DD-PBE0": -0.56, "HISS": -0.79, "HSE06, relaxed": -0.51}, "level_(+1/−1)_with_that_sum,_from_the_conduction_edge_eV": {"r²SCAN": 0.7, "HSE06": 0.5, "DD-PBE0": 0.11, "HISS": 0.17, "HSE06, relaxed": 0.47}}, "notes": ["At charge −1, in r²SCAN, the highest filled level lies within 0.55 eV of the conduction edge, so in a larger cell the band may take its electrons.", "At charge −1 the ion lies 2.1 Å from its site, so that form may be better seen as an added ion near a neutral vacancy.", "In r²SCAN, HSE06, DD-PBE0, HISS and relaxed HSE06 it's a shallow donor here, unless the ion can leave its site behind, and this form at −1 is at most metastable."], "note_on_the_runs": "A run of rough relaxations has up to four, with the time of all and the steps of the longest.", "run_times": ["rough r²SCAN relaxations of a search, in our DFT code, 28 runs (168 atoms): 116 to 1,656 s each on 4 vCPUs (AMD EPYC, Intel Xeon).", "relaxations with a learned potential, and not DFT (168 atoms): 5 s on one shared H100.", "r²SCAN relaxation and single point, in our DFT code, 2 runs (168 atoms): 265 to 300 s each on 8 vCPUs (AMD EPYC).", "single points in HSE06, DD-PBE0, HISS, with the search for lower states, in our DFT code, 2 runs (168 atoms): 46 s each on one H100.", "HSE06 relaxation and single point, in our DFT code, 2 runs (168 atoms): 24 to 35 s each on one H100.", "r²SCAN force constants by finite differences, in our DFT code, 3 runs (168 atoms): 231 to 1,188 s each on 8 vCPUs (AMD EPYC, Intel Xeon).", "the molecule Cl₂ in each method, with its modes, in our DFT code (2 atoms): 143 s on 8 vCPUs (AMD EPYC).", "the molecule O₂ in each method, in our DFT code (2 atoms): 231 s on 8 vCPUs (AMD EPYC).", "rough r²SCAN relaxations of a search, in our DFT code (168 atoms): 45 s on 8 vCPUs (AMD EPYC).", "r²SCAN relaxation and single point, in our DFT code (168 atoms): 18 s on one H100.", "single points in HSE06, DD-PBE0, HISS, with the search for lower states, in our DFT code (168 atoms): 57 s on one H200.", "HSE06 relaxation and single point, in our DFT code (168 atoms): 29 s on one H200.", "single points in r²SCAN, HSE06, DD-PBE0, HISS, with the search for lower states, in our DFT code (168 atoms): 133 s on one H100.", "single points in HSE06, with the search for lower states, in our DFT code (168 atoms): 36 s on one H200."]}